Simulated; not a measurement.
{"material": "amorphous SiO₂/largely crystalline HfO₂ with an oxide layer of 50% In and 50% Li", "family": "dipole layers between amorphous silica and largely crystalline hafnia", "design": {"dopant": "Li", "codopant": "In", "share": 50}, "added_cations_1e14_per_cm2": {"In": 3.63, "Li": 3.63}, "method": "Learned potentials made this structure. NEP89 quenched the two films, and PET-MAD relaxed them, and then, with every mass set to 25 u, melted the middle of the stack at 5000 K, held it at 3200 K for 4.5 ps, cooled it to 1400 K in 9 ps and then to 100 K, and relaxed it. r²SCAN at 500 eV (PAW, Γ point, dipole correction) then relaxed it for up to 12 steps, towards 0.12 eV/Å. Atoms tagged 0 stayed where the potentials put them, and those tagged 2 moved as one body. The undoped stacks' and crystalline oxides' values were calculated beforehand in the DFT code, with the same PAW files. A threshold shift is the vacuum step of a blank, which is the same stack with a layer of HfO₂, less this stack's.", "check_against_measurements": "This method missed its check: for six elements, differences between mean shifts were 0.32 V off, where 0.25 was allowed and predicting no change gives 0.44. That supports a large change's direction, and not its size. The other quantities are unchecked. No measured shift was compared for In. No measured shift was compared for Li.", "limits": "There is no silicon channel, gate metal or fixed charge, and the layer was put at the interface by hand. The potentials have no explicit long-range electrostatics. PET-MAD's energies favour large dipoles more than r²SCAN's do, so it probably exaggerates differences between layers. The slab's free faces can set its gap. The melt's height is fixed by an assumed volume for each oxide, which the added thickness mostly repeats.", "note": "This is one small glass. Its step scatters from glass to glass by 0.6 to 1.2 V, depending on the layer, so only the mean of many is a prediction. A state's shares are as the DFT code divides it among the atoms, and another division would give other shares.", "zero_of_the_shifts": "The blank only adds HfO₂ to HfO₂, which should shift nothing, yet its vacuum step lies 0.26 ± 0.05 V from that of the stack with no layer, for an unknown cause. So the zero of these shifts is unsure by about that much, and those from the blank were mostly more negative than the measured ones.", "threshold_shift_of_all_cells_V": {"mean": -0.662, "standard_error": 0.074, "cells": 127, "mean_from_the_stack_with_no_layer": -0.394}, "r2SCAN": {"vacuum_step_hafnia_less_silica_eV": 0.016, "slab_gap_eV": 2.973, "highest_filled_state_shares": {"O": 0.95, "Si": 0.0, "Hf": 0.05, "In": 0.0, "Li": 0.0}, "lowest_empty_state_shares": {"O": 0.55, "Si": 0.06, "Hf": 0.03, "In": 0.33, "Li": 0.03}, "threshold_shift_V": -1.912, "largest_force_left_eV_per_angstrom": 0.091, "dopants": {"In": {"effective_coordination_number": 4.93, "oxygen_bond_angstrom": 2.144, "share_of_its_oxygens_on_Si": 0.47, "share_of_its_oxygens_on_Hf": 0.63}, "Li": {"effective_coordination_number": 3.41, "oxygen_bond_angstrom": 1.987, "share_of_its_oxygens_on_Si": 0.8, "share_of_its_oxygens_on_Hf": 0.33}}, "Si_O_Si_bridges": 41, "oxygens_on_one_Si": 14, "O_O_bonds": 0}, "structure_from_the_learned_potentials": {"cell_angstrom": [10.5, 10.5, 28.0], "elements": "O O O O Si Si O Si Si Si Si O O Si O O O O Si O O O Si O O O Si Si O Si Si Si Si O O O O Si O O O Si O Si O O O O Si O O O O O O Si Si O Si O O O O O Si O O O O Si O O Hf O O O O O O O O O O O O O O Hf O Hf O Hf O O Hf O O O O O Hf Hf O Hf O O O O O Hf O Hf Hf Hf O Hf O Hf O Hf O O O O O O Hf Hf Hf O Hf O O O Hf Hf Hf O O O O Hf Hf O In Li O O Li O O In Li In In O Li O O O", "tags": "1110011010111111010010010010010001010111011110111000001101001110101001011121111211222112221122121211212122222221122212121212111222121121211211121111111111111111", "positions_angstrom": [[1.506, 3.758, 10.692], [2.007, 7.907, 16.737], [3.303, 3.901, 12.628], [1.158, 9.436, 7.18], [10.282, 9.322, 7.987], [3.935, 4.584, 13.963], [3.06, 10.336, 12.534], [3.871, 9.848, 6.495], [10.419, 1.122, 15.339], [7.702, 5.45, 6.446], [3.728, 0.258, 9.374], [7.228, 5.772, 10.379], [0.95, 6.373, 10.666], [8.316, 7.869, 13.014], [5.567, 0.715, 12.697], [8.561, 4.068, 12.442], [6.388, 6.367, 6.247], [0.575, 9.995, 11.841], [8.786, 3.986, 8.839], [4.925, 8.612, 6.325], [10.165, 4.776, 9.131], [4.45, 1.598, 8.816], [5.206, 7.167, 7.008], [8.996, 8.241, 11.541], [5.641, 7.363, 8.573], [8.546, 9.056, 5.407], [5.418, 7.064, 12.545], [4.771, 2.083, 7.303], [7.656, 3.997, 5.712], [1.142, 5.025, 9.777], [1.164, 9.407, 5.569], [3.706, 4.853, 7.903], [9.131, 0.048, 5.81], [4.897, 4.931, 9.041], [3.899, 6.18, 6.967], [8.041, 3.381, 10.099], [9.299, 10.493, 7.439], [7.364, 4.281, 11.294], [8.535, 0.301, 11.573], [0.209, 6.215, 15.781], [9.624, 7.906, 7.526], [9.619, 9.747, 11.12], [4.941, 6.715, 11.044], [8.672, 3.201, 13.843], [4.637, 10.009, 10.486], [0.422, 7.996, 5.161], [2.325, 0.641, 10.138], [1.843, 7.731, 14.038], [5.72, 6.16, 9.738], [3.931, 3.467, 7.071], [6.352, 2.299, 7.171], [4.395, 0.877, 6.26], [0.125, 0.099, 5.103], [2.744, 9.601, 5.31], [5.94, 3.993, 11.818], [1.832, 0.496, 11.682], [9.46, 7.758, 5.89], [4.992, 8.609, 12.743], [7.792, 2.586, 6.517], [8.871, 6.288, 5.67], [4.537, 6.121, 13.589], [9.392, 4.149, 14.883], [9.554, 7.119, 13.752], [8.246, 1.367, 5.527], [4.64, 10.061, 12.118], [8.867, 2.793, 7.728], [1.513, 1.906, 12.409], [2.251, 5.004, 8.602], [7.91, 5.144, 8.052], [1.791, 3.488, 12.242], [3.472, 9.816, 8.083], [10.131, 9.412, 9.586], [3.785, 7.259, 15.477], [0.241, 9.016, 18.692], [1.51, 9.504, 22.894], [0.437, 2.357, 18.876], [5.724, 3.856, 17.444], [2.816, 5.152, 15.022], [9.529, 0.988, 16.69], [6.752, 6.006, 22.897], [7.198, 2.599, 14.146], [4.298, 6.388, 17.195], [1.824, 7.753, 21.077], [9.568, 9.509, 22.844], [9.564, 6.013, 22.852], [8.774, 4.495, 17.293], [1.262, 4.21, 17.386], [5.605, 0.756, 22.466], [4.355, 4.263, 20.884], [8.197, 6.009, 21.375], [5.767, 7.679, 15.282], [0.371, 8.19, 15.556], [4.354, 0.756, 20.879], [7.08, 4.258, 21.081], [10.068, 4.329, 18.765], [7.079, 0.757, 21.081], [8.294, 9.62, 19.204], [4.31, 6.016, 22.842], [0.193, 6.343, 18.677], [7.022, 6.907, 12.791], [5.608, 4.257, 22.469], [9.502, 0.88, 18.731], [7.078, 7.758, 21.084], [7.087, 5.331, 17.911], [1.828, 0.756, 21.077], [9.607, 0.757, 20.891], [9.566, 2.507, 22.846], [6.753, 9.508, 22.897], [1.825, 4.26, 21.071], [2.942, 9.505, 21.361], [4.311, 9.508, 22.834], [4.189, 4.644, 18.71], [3.629, 10.129, 17.21], [0.362, 0.755, 22.472], [9.606, 4.26, 20.892], [5.604, 7.757, 22.47], [3.214, 2.905, 19.098], [0.363, 4.256, 22.473], [8.417, 2.441, 19.215], [0.36, 7.754, 22.475], [3.258, 9.045, 19.032], [1.509, 6.002, 22.895], [1.794, 0.335, 17.552], [1.509, 2.509, 22.888], [5.722, 5.784, 19.354], [7.186, 7.308, 17.603], [0.862, 4.444, 15.433], [2.945, 6.007, 21.364], [8.195, 9.508, 21.373], [4.312, 2.508, 22.833], [9.094, 7.833, 18.631], [6.753, 2.507, 22.893], [3.653, 9.292, 15.444], [7.907, 9.078, 13.998], [8.197, 2.507, 21.372], [1.701, 7.692, 18.704], [2.944, 2.509, 21.359], [6.656, 0.376, 15.575], [8.402, 5.896, 19.344], [9.607, 7.754, 20.891], [2.883, 6.054, 19.311], [6.958, 8.926, 16.152], [2.042, 2.252, 17.602], [4.354, 7.756, 20.881], [7.511, 0.556, 13.471], [2.342, 9.682, 14.159], [0.527, 10.174, 14.898], [0.901, 4.475, 13.184], [5.52, 2.67, 12.94], [9.512, 1.712, 14.019], [9.076, 8.408, 16.513], [0.839, 6.575, 12.694], [9.028, 6.861, 9.807], [5.795, 2.262, 15.982], [5.121, 7.756, 18.86], [5.55, 9.376, 17.628], [8.974, 5.887, 15.305], [1.077, 2.286, 15.574], [4.868, 3.507, 14.605], [3.979, 1.556, 16.816]]}, "structure_after_r2SCAN": {"cell_angstrom": [10.5, 10.5, 28.0], "elements": "O O O O Si Si O Si Si Si Si O O Si O O O O Si O O O Si O O O Si Si O Si Si Si Si O O O O Si O O O Si O Si O O O O Si O O O O O O Si Si O Si O O O O O Si O O O O Si O O Hf O O O O O O O O O O O O O O Hf O Hf O Hf O O Hf O O O O O Hf Hf O Hf O O O O O Hf O Hf Hf Hf O Hf O Hf O Hf O O O O O O Hf Hf Hf O Hf O O O Hf Hf Hf O O O O Hf Hf O In Li O O Li O O In Li In In O Li O O O", "tags": "1110011010111111010010010010010001010111011110111000001101001110101001011121111211222112221122121211212122222221122212121212111222121121211211121111111111111111", "positions_angstrom": [[1.536, 3.726, 10.67], [2.121, 7.87, 16.733], [3.353, 3.878, 12.592], [1.158, 9.436, 7.18], [10.282, 9.322, 7.987], [3.99, 4.568, 13.923], [3.099, 10.32, 12.519], [3.871, 9.848, 6.495], [10.476, 1.111, 15.295], [7.702, 5.45, 6.446], [3.742, 0.252, 9.376], [7.247, 5.777, 10.364], [0.955, 6.344, 10.679], [8.364, 7.854, 12.998], [5.614, 0.709, 12.668], [8.605, 4.076, 12.399], [6.388, 6.367, 6.247], [0.603, 9.979, 11.837], [8.786, 3.986, 8.839], [4.925, 8.612, 6.325], [10.17, 4.748, 9.145], [4.45, 1.598, 8.816], [5.206, 7.167, 7.008], [9.014, 8.246, 11.516], [5.641, 7.363, 8.573], [8.546, 9.056, 5.407], [5.467, 7.061, 12.535], [4.771, 2.083, 7.303], [7.656, 3.997, 5.712], [1.148, 5.006, 9.783], [1.164, 9.407, 5.569], [3.706, 4.853, 7.903], [9.131, 0.048, 5.81], [4.904, 4.933, 9.032], [3.899, 6.18, 6.967], [8.012, 3.379, 10.079], [9.299, 10.493, 7.439], [7.381, 4.291, 11.288], [8.568, 0.312, 11.548], [0.295, 6.216, 15.721], [9.624, 7.906, 7.526], [9.647, 9.749, 11.112], [4.966, 6.714, 11.038], [8.737, 3.192, 13.796], [4.67, 10.007, 10.47], [0.422, 7.996, 5.161], [2.342, 0.626, 10.137], [1.903, 7.739, 14.032], [5.734, 6.158, 9.731], [3.931, 3.467, 7.071], [6.352, 2.299, 7.171], [4.395, 0.877, 6.26], [0.125, 0.099, 5.103], [2.744, 9.601, 5.31], [5.959, 4.029, 11.828], [1.862, 0.476, 11.683], [9.46, 7.758, 5.89], [5.036, 8.605, 12.72], [7.792, 2.586, 6.517], [8.871, 6.288, 5.67], [4.59, 6.106, 13.564], [9.46, 4.139, 14.83], [9.596, 7.088, 13.708], [8.246, 1.367, 5.527], [4.679, 10.055, 12.104], [8.867, 2.793, 7.728], [1.558, 1.89, 12.404], [2.251, 5.004, 8.602], [7.91, 5.144, 8.052], [1.837, 3.468, 12.22], [3.472, 9.816, 8.083], [10.158, 9.421, 9.58], [3.866, 7.239, 15.452], [0.305, 8.961, 18.565], [1.582, 9.481, 22.852], [0.481, 2.339, 18.834], [5.789, 3.828, 17.418], [2.866, 5.135, 14.972], [9.58, 0.979, 16.642], [6.825, 5.982, 22.854], [7.258, 2.601, 14.088], [4.409, 6.362, 17.146], [1.897, 7.73, 21.035], [9.64, 9.486, 22.802], [9.637, 5.99, 22.809], [8.84, 4.512, 17.222], [1.326, 4.192, 17.353], [5.678, 0.733, 22.423], [4.427, 4.24, 20.842], [8.269, 5.986, 21.333], [5.836, 7.683, 15.224], [0.476, 8.2, 15.595], [4.427, 0.733, 20.837], [7.153, 4.235, 21.039], [10.109, 4.31, 18.722], [7.152, 0.734, 21.038], [8.373, 9.599, 19.157], [4.383, 5.993, 22.8], [0.258, 6.312, 18.644], [7.068, 6.899, 12.758], [5.681, 4.234, 22.426], [9.542, 0.877, 18.692], [7.151, 7.735, 21.041], [7.14, 5.323, 17.862], [1.9, 0.733, 21.035], [9.679, 0.734, 20.848], [9.639, 2.484, 22.804], [6.826, 9.485, 22.855], [1.898, 4.237, 21.029], [3.015, 9.482, 21.319], [4.384, 9.485, 22.792], [4.268, 4.594, 18.701], [3.687, 10.111, 17.182], [0.435, 0.732, 22.43], [9.678, 4.237, 20.85], [5.677, 7.734, 22.427], [3.27, 2.868, 19.065], [0.435, 4.233, 22.43], [8.469, 2.439, 19.157], [0.432, 7.731, 22.433], [3.307, 9.033, 19.013], [1.581, 5.979, 22.853], [1.848, 0.307, 17.529], [1.582, 2.486, 22.846], [5.798, 5.756, 19.325], [7.246, 7.302, 17.571], [0.924, 4.432, 15.414], [3.018, 5.984, 21.321], [8.267, 9.484, 21.331], [4.384, 2.485, 22.791], [9.153, 7.807, 18.589], [6.826, 2.484, 22.85], [3.715, 9.279, 15.417], [7.957, 9.072, 13.966], [8.269, 2.484, 21.329], [1.771, 7.65, 18.695], [3.016, 2.486, 21.317], [6.723, 0.375, 15.541], [8.464, 5.852, 19.294], [9.68, 7.731, 20.849], [2.976, 6.024, 19.264], [7.022, 8.911, 16.119], [2.084, 2.222, 17.577], [4.427, 7.733, 20.839], [7.556, 0.553, 13.456], [2.404, 9.663, 14.149], [0.589, 10.164, 14.86], [0.949, 4.45, 13.161], [5.572, 2.652, 12.916], [9.567, 1.698, 13.979], [9.132, 8.372, 16.457], [0.898, 6.549, 12.724], [9.03, 6.871, 9.947], [5.842, 2.245, 15.97], [5.177, 7.724, 18.823], [5.607, 9.352, 17.588], [9.051, 5.874, 15.305], [1.133, 2.267, 15.544], [4.918, 3.493, 14.581], [4.023, 1.537, 16.769]]}, "run_times": ["melt and quench of 2 cells with the learned potential PET-MAD, 64 runs (160 atoms): 4,083 to 8,524 s each on 4 vCPUs (AMD EPYC).", "r²SCAN relaxation, 127 runs (160 atoms): 105 to 904 s each on 16 vCPUs (AMD EPYC, Intel Xeon).", "HSE06 single point, 4 runs (160 atoms): 442 to 1,433 s each on 16 vCPUs (AMD EPYC, Intel Xeon)."]}